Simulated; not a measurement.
{"formula": "PrCuS2", "space_group": "P2_1/c", "property": "lattice thermal conductivity", "of": {"temperature_K": 600}, "method": {"name": "the phonons' Boltzmann equation with three-phonon, four-phonon and isotope scattering, and wave-like tunnelling between branches, on forces from r²SCAN", "program": "Our DFT code, phono3py 4.13 and FourPhonon 1.3, with our own scripts for the force constants", "known_error": "In our tests near 300 K, some in PBEsol, crystals that were too anharmonic for this method or had imaginary modes came out at 0.3 to 4 times the measured value."}, "notes": ["Wavevectors q are in the reciprocal axes of the conventional cell.", "Our tests of these vibrations against measurement had no crystal with a partly filled 4f shell in the core.", "The remaining notes are on the crystal's structure and ground state.", "Pr is calculated as trivalent, with its 4f electrons held in the core, so their moment and levels are left out. Its PAW file is pslibrary's, regenerated with an added f projector that was set by agreement with VASP.", "r²SCAN puts Cu's and Ag's filled d levels too high, so such a compound's gap is typically 0.6 to 1.1 eV too narrow, and can close."], "caution": "Some of these results are doubtful; see the notes after them.", "values": {"conductivity_W_per_m_K": null}, "structure": {"cell": {"a": 6.564, "b": 7.242, "c": 6.899, "beta": 97.8}, "sites": [["Pr", "4e", 0.1906, 0.052, 0.3013], ["Cu", "4e", 0.4243, 0.66, 0.4468], ["S", "4e", 0.0886, 0.7253, 0.4983], ["S", "4e", 0.4136, 0.1157, 0.725]], "relaxed_in": "r²SCAN", "starting_structure": "a measured one from the Crystallography Open Database"}, "ground_state": {"method": "r²SCAN", "program": "our DFT code", "energy_above_hull_meV_per_atom": 0, "magnetic_order_without_4f_moments": "none"}, "notes_on_the_results": {"notes": ["The conductivity isn't settled, since at 600 K the calculated widths of its phonons are on average 16.9% of their frequencies, counting none as over 100%, and we trust this perturbation theory only up to 8%. Without four-phonon scattering, whose calculated rates are unsure once they are so high, the mean width would be 8.3%. The fitted force constants give no imaginary phonon.", "The solution itself came to 0.66 W/(m K), as a mean over directions. That and the figures below may be far off, and count as no values. In our tests, crystals that were too anharmonic mostly came out at 0.4 to 0.9 times their measured conductivities, but CuI at 4 times. The force constants were fitted to the forces in 86 randomly displaced supercells, with Born charges found by perturbation theory in our DFT code with r²SCAN.", "By direction, the solution came to 0.65 W/(m K) along a, 0.70 along b and 0.63 along c.", "The heat capacity is 2.00 MJ/(m³ K). In displacements as large as classical thermal motion's, the cubic forces are 29% of the harmonic ones. The strongest bonds set that figure, which says little of a loosely held atom. Over all the modes, most of which carry little heat, the phonons' widths are on average 16.9% of their frequencies, and would be 8.3% without four-phonon scattering. Four-phonon collisions make 36% of the scattering of those that carry the heat.", "Half of the heat is carried by phonons below 34 cm⁻¹, and nine tenths below 131, in a spectrum that reaches 315. Half is carried by free paths of over 12 nm, in modes that hold 0.24% of the heat capacity. Half is carried by phonons that are faster than 2.5 km/s, and half by those that live longer than 3.5 ps. These medians follow whichever modes still carry the heat, so more scattering can raise them.", "By frequency, in steps of 25 cm⁻¹ from zero, the shares of the heat are 31, 41, 5, 8, 4, 3, 0, 0, 1 and 3%, with 3% above 250. By branch, counted from the lowest at each wavevector, the first 6 carry 30, 25, 20, 1, 0 and 1%, and the other 42 together 23%.", "These are the 8 modes with the largest shares of the heat on this mesh of 441 wavevectors, each with its number of equivalent wavevectors, its frequency, speed and lifetime, and their joint share: branch 3 at q = (1/9, 0, 0), ×2, 25 cm⁻¹, 4.3 km/s, 16 ps, 7.1%; branch 1 at q = (0, 0, 1/7), ×2, 18 cm⁻¹, 2.6 km/s, 23 ps, 4.9%; branch 1 at q = (1/9, 0, 0), ×2, 14 cm⁻¹, 2.5 km/s, 30 ps, 4.7%; branch 2 at q = (0, 1/7, 1/7), ×4, 27 cm⁻¹, 2.8 km/s, 9.6 ps, 3.7%; branch 3 at q = (0, 1/7, 0), ×2, 34 cm⁻¹, 5.0 km/s, 4.7 ps, 3.6%; branch 3 at q = (1/9, 1/7, 0), ×4, 43 cm⁻¹, 4.6 km/s, 3.5 ps, 3.6%; branch 2 at q = (1/9, 0, 0), ×2, 17 cm⁻¹, 3.0 km/s, 15 ps, 3.0%; branch 2 at q = (0, 1/7, 0), ×2, 21 cm⁻¹, 3.1 km/s, 9.2 ps, 2.6%. The modes nearest Γ also stand for the longer waves that the mesh misses, so their shares, and those of the lowest frequencies, depend on the mesh. The four-phonon rates are sampled at random, so the lifetime and share of a mode that is scattered mostly that way can be far off.", "It would be 44% higher without four-phonon scattering, the same with one isotope of each element, and the same by relaxation times, which treat every collision as resisting the flow. Tunnelling between modes gives 44% of it, or 0.29 W/(m K), which is left out of the shares of the heat above. Our own correction for the longest sound waves, which phono3py's mesh samples poorly, gives 11% of the conductivity. In grains of 100 nm, whose walls scatter every phonon, it is 0.60 W/(m K), or 91% as much. That includes 0.29 W/(m K) of tunnelling, which was calculated again with the walls' scattering added to the modes' widths. Of the heat in those grains, tunnelling aside, half is carried below 39 cm⁻¹ and nine tenths below 145, and the lowest three branches carry 71%. With tunnelling, the conductivity within such a grain is 0.56 W/(m K) along a, 0.66 along b and 0.58 along c. Tunnelling isn't calculated again for the mean values without four-phonon scattering and with one isotope of each element, but is held at 0.29 W/(m K).", "By the fitted force constants, the lowest optical mode at Γ is 54 cm⁻¹, with 94% of its kinetic energy on Cu; and the lowest mode of the waves that double the cell, at q = (1/2, 0, 0), is 49 cm⁻¹, with 48% of its kinetic energy on Cu and 43% on Pr. A mode can be low because its atoms are heavy, so these shares needn't show which atom is held most loosely.", "At 600 K its phonons are strongly damped. Heat then also shifts their frequencies, which is left out, and can change the value by a third or more. The 4f levels of Pr, which scatter phonons and hold heat in a real crystal, are left out.", "A separate calculation of its harmonic spectrum, by frozen waves, found no imaginary mode at its own wavevectors."]}, "run_times": {"this_property": ["Drawing of randomly displaced supercells: 2 s on 4 vCPUs (AMD EPYC).", "Our DFT code, r²SCAN single point, 90 runs: from 10 s (48 atoms, 6 k-points) to 51 s (80 atoms, 2×2×2 k-mesh) on 16 vCPUs (AMD EPYC), summing to 33 min.", "Our DFT code, r²SCAN DFPT permittivity and Born charges with their ground state (16 atoms, 72 k-points, 640-point k-mesh for the field's response in a reduced basis): 7.5 min on 16 vCPUs (AMD EPYC).", "phono3py and FourPhonon, phonon Boltzmann transport with three-phonon scattering and randomly sampled four-phonon processes, after a fit of force constants to given forces (16 atoms, 441 three-phonon q-points): 4.6 min on 16 vCPUs (AMD EPYC).", "Together these used 12 vCPU-hours."]}}